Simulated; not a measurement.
{"formula": "La2MgGa", "space_group": "Cmcm", "property": "electric field gradients and quadrupole couplings", "method": {"name": "r²SCAN", "program": "dft", "known_error": "In our tests on 74 crystals, 83 quadrupole couplings of various elements lay typically 10% from the measured ones, and within 25% four times in five, though small ones can be far off."}, "notes": ["The gradients are for atoms at rest. Vzz is the tensor's principal value of largest size. A coupling is the size of eQVzz/h, for the isotope's tabulated quadrupole moment Q (Stone, IAEA, INDC(NDS)-0833, 2021)."], "caution": "Some of these results are doubtful; see the notes after them.", "values": {"sites": {"La": {"Vzz_1e21_V_per_m2": -12.4, "asymmetry": 0.58, "isotope": "139La", "quadrupole_coupling_size_MHz": 61.6, "highest_NQR_line_MHz": 12.7}, "Mg": {"Vzz_1e21_V_per_m2": -0.58, "asymmetry": 0.1, "isotope": "25Mg", "quadrupole_coupling_size_MHz": 2.79, "highest_NQR_line_MHz": 0.834}, "Ga": {"Vzz_1e21_V_per_m2": 3.58, "asymmetry": 0.41, "Vzz_axis": "along b", "isotope": "69Ga", "quadrupole_coupling_size_MHz": 14.8, "highest_NQR_line_MHz": 7.59}}}, "structure": {"cell": {"a": 9.407, "b": 8.239, "c": 5.77}, "sites": [["La", "8g", 0.1687, 0.3546, 0.25], ["Mg", "4a", 0, 0, 0], ["Ga", "4c", 0, 0.6992, 0.25]], "relaxed_in": "r²SCAN", "starting_structure": "a guess, made by putting other elements into another crystal's structure, and relaxing or resizing it with learned potentials"}, "ground_state": {"method": "r²SCAN", "program": "dft", "energy_above_hull_meV_per_atom": 0, "magnetic_order": "none"}, "notes_on_the_results": {"notes": ["By Löwdin's projections, Ga's p orbital along the axis of Vzz holds 0.87 electrons, and the two across it 0.88 each on average. These counts move charge from anions to cations, so they compare only between sites with like neighbours, and to about 0.03 electron. In our tests an imbalance of under 0.2 electron followed the gradient poorly.", "At La and Mg, a coarser mesh of k-points may change the gradient by up to a quarter, or by 0.04 × 10²¹ V/m² where it is small."]}, "run_times": {"this_property": ["r²SCAN single point with electric field gradients, 2 runs (8 atoms): 10 s (900 k-points) and 22 s (1,800 k-points) on 16 vCPUs (AMD EPYC).", "r²SCAN single point (8 atoms, 420 k-points): 37 s on 4 vCPUs (AMD EPYC).", "Together these used 11 vCPU-minutes."]}}